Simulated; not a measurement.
{"formula": "SiTe2", "space_group": "P2_1/c", "property": "relaxed structure and formation energy", "method": {"name": "r²SCAN+rVV10", "program": "dft", "known_error": "On layered crystals in our tests, it missed measured formation enthalpies by 0.08 eV per atom and volumes by 1.9% on average. Its competing phases and elements may have used any of our builds. Put on one zero, their energies agreed within 0.13 meV per atom in nine of ten, but about one magnetic run in fifty ended in another state."}, "notes": ["A learned potential took the relaxation's first steps, and DFT finished it. No distortion of lower symmetry was looked for, except any that an order of spins or orbitals brings, so the crystal may be unstable against one.", "The values with spin–orbit coupling rest on a further run, with no atom moved. All the others leave it out.", "The hull is built from a list of measured and predicted phases of these elements, in the same method. Most of those were relaxed by a learned potential and then loosely by DFT, which in a few left the potential's cell as it was.", "A label such as Si1 counts that element's sites, in the structure's order.", "The formation energy is relative to diamond Si and trigonal Te.", "Without spin–orbit coupling, a narrow gap in r²SCAN+rVV10 of a compound of Sb, Te, Hg or Tl can be too wide as well as too narrow.", "With spin–orbit coupling a gap in r²SCAN+rVV10 is usually too narrow, so it needn't be nearer the real one than the gap without."], "caution": "Some of these results are doubtful; see the notes after them.", "values": {"formation_energy_eV_per_atom": -0.073, "energy_above_hull_meV_per_atom": 9, "cohesive_energy_eV_per_atom": 3.35, "band_gap_eV": 1.02, "gap_is_direct": false, "least_direct_gap_eV": 1.25, "density_g_per_cm3": 4.62, "volume_Å3_per_atom": 33.91, "magnetic_order": "none", "formation_energy_with_spin_orbit_eV_per_atom": -0.065, "band_gap_with_spin_orbit_eV": 0.87, "least_direct_gap_with_spin_orbit_eV": 1.25, "dimensions_of_bonding": 2, "is_polar": false, "nearest_neighbours_Å": {"Si–Te": 2.52}, "neighbours": {"Si1": "4 Te (1 at 2.52, 2 at 2.53 and 1 at 2.54 Å) [SiTe₄ tetrahedron, angles 100 to 119°]", "Si2": "4 Te (3 at 2.52 and 1 at 2.53 Å) [SiTe₄ tetrahedron, angles 99 to 120°]", "Te1": "2 Si at 2.52 and 2.53 Å (80° apart)", "Te2": "2 Si at 2.52 and 2.54 Å (80° apart)", "Te3": "2 Si at 2.52 Å (100° apart)", "Te4": "2 Si at 2.53 Å (80° apart)"}, "shortest_distances_of_other_pairs_Å": {"Si–Si": 3.24}, "lowest_mixture_of_other_formulas": [{"formula": "Si2Te3", "space_group": "P1", "share_of_atoms": 0.833, "formation_energy_eV_per_atom": -0.097, "structure_is_from": "our own calculations"}, {"formula": "Te", "share_of_atoms": 0.167}], "energy_above_that_mixture_meV_per_atom": 8}, "measured": ["Measured on SiTe2 (phase not stated): density 4.39 g/cm³.", "Measured on SiTe2 (CdI2 type, P-3m1): density 4.39 g/cm³ (pycnometry)."], "structure": {"cell": {"a": 6.59, "b": 18.737, "c": 6.62, "beta": 95.35}, "sites": [["Si", "4e", 0.1208, 0.0651, 0.1188], ["Si", "4e", 0.3571, 0.1964, 0.3582], ["Te", "4e", 0.0121, 0.0499, 0.7449], ["Te", "4e", 0.017, 0.6816, 0.2551], ["Te", "4e", 0.4818, 0.1867, 0.7288], ["Te", "4e", 0.4954, 0.0794, 0.2362]], "relaxed_in": "r²SCAN+rVV10", "before_relaxation": {"source": "a guess, made by putting other elements into another crystal's structure, and relaxing or resizing it with learned potentials", "space_group": "P2_1/c", "cell": {"a": 6.972, "b": 18.913, "c": 6.734, "beta": 100.62}, "sites": [["Si", "4e", 0.1173, 0.0658, 0.1223], ["Si", "4e", 0.334, 0.1985, 0.3635], ["Te", "4e", 0.0177, 0.0451, 0.7458], ["Te", "4e", 0.0254, 0.6802, 0.2742], ["Te", "4e", 0.4569, 0.1871, 0.74], ["Te", "4e", 0.4779, 0.0848, 0.255]]}}, "notes_on_the_results": {"notes": ["Through its 4 Te, Si1 shares edges with 2 Si. Through its 4 Te, Si2 shares an edge with 1 Si, and corners with 2 Si (Si–Te–Si 100°).", "The strongest bonds, judged by their lengths, form layers, and the shortest contact between those is Te–Te at 3.74 Å.", "The crystal lies 9 meV per atom above another structure of this formula, one built by analogy with a form of SiS₂, in space group P2_1/c too, whose strongest bonds, judged by their lengths, form a three-dimensional network. That structure has a formation energy of −0.082 eV per atom and 32.6 Å³ per atom, and is listed with 36 atoms in its primitive cell. On its own mesh of k-points, that structure's gap is 1.0 eV in r²SCAN+rVV10.", "No moments survive from a start with parallel spins.", "The band gap is indirect, from Γ to the zone-boundary point k = (0.5, 0.5, −0.5). The least direct gap lies at a point near k = (0.42, 0, −0.47). Here k is in the reciprocal axes of the conventional cell.", "Its band edges weren't searched for again with spin–orbit coupling, so its gap with that may be too wide."]}, "run_times": {"relaxation_and_ground_state": ["The learned potential PET-MAD, first guess at the structure, which DFT may not use (24 atoms): 11 s on 4 vCPUs (Intel Xeon).", "r²SCAN+rVV10 single point (24 atoms, 12 k-points, spin-polarised): 21 s on 16 vCPUs (AMD EPYC).", "r²SCAN+rVV10 single point (24 atoms, 8 k-points): 21 s on 4 vCPUs (AMD EPYC).", "r²SCAN+rVV10 relaxation, 3 runs (24 atoms): from 21 s (12 k-points, 5 steps) to 29 s (60 k-points, 2 steps) on 16 vCPUs (AMD EPYC), summing to 77 s.", "r²SCAN+rVV10 single point with band energies, 3 runs (24 atoms, 12 k-points): from 22 s (bands at 25 k-points) to 31 s (bands at 47 k-points) on 16 vCPUs (AMD EPYC), summing to 76 s.", "r²SCAN+rVV10+SOC single point with band energies (24 atoms, 8 k-points, bands at 15 k-points): 36 s on 16 vCPUs (AMD EPYC).", "Together these used 58 vCPU-minutes."]}}